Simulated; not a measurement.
{"formula": "LaTe", "space_group": "Fm-3m", "property": "relaxed structure and ground state", "method": {"name": "optB86b-vdW", "program": "VASP 6.6.1", "in_general": "The crystal is relaxed with density functional theory in VASP, a plane-wave PAW code, using optB86b-vdW, a nonlocal van der Waals functional, with spin. DFT starts from a learned potential's guess (PET-MAD or PET-OMat) where that lies near the starting structure, and from the starting structure too where the guess goes far. A few collinear magnetic orders are tried wherever a moment survives, and the relaxation keeps the starting symmetry unless such an order lowers it. All this is at 0 K, for perfectly ordered crystals, without zero-point energy, spin–orbit coupling or a Hubbard U. VASP gives the energies, forces and stresses, and our own optimiser moves the atoms and the cell, with the stress corrected for the finite cutoff."}, "values": {"volume_Å3_per_atom": 33.37, "density_g_per_cm3": 6.63, "formation_energy_eV_per_atom": -1.61, "band_gap_eV": 0.0, "magnetic_order": "none"}, "structure": {"cell": {"a": 6.439}, "sites": [["La", "4a", 0, 0, 0], ["Te", "4b", 0.5, 0.5, 0.5]], "relaxed_in": "optB86b-vdW", "starting_structure": "a measured one from the Crystallography Open Database", "before_relaxation": {"space_group": "Fm-3m", "cell": {"a": 6.436}, "sites": [["La", "4a", 0, 0, 0], ["Te", "4b", 0.5, 0.5, 0.5]]}}, "measured": ["Measured at an unlisted temperature: a = 6.436 Å (Ramsey et al., Inorganic Chemistry 4, 1154, 1965; COD 4344351). The relaxed volume is 0.1% larger."], "notes_on_the_results": {"notes": ["Relaxed LaTe: space group Fm-3m, 2 atoms in the primitive cell, 33.37 Å³ per atom, 6.63 g/cm³", "Neighbours: La has 6 Te at 3.22 Å [LaTe₆ octahedron]. Te has 6 La at 3.22 Å.", "Formation energy: −1.610 eV per atom, from double hcp La (space group P6_3/mmc) and trigonal Te (space group P3_121).", "Magnetism: no moments. No lower state came from starting with parallel spins.", "Band gap (optB86b-vdW): none, so it is a metal. The density of states at the Fermi level, averaged over about 0.1 eV, is 0.75 per eV per atom."]}, "run_times": {"this_calculation": ["VASP, optB86b-vdW single point, 3 runs (2 atoms, light settings): from 11 s (4×4×4 k-mesh, spin-polarised) to 16 s (9×9×9 k-mesh, spin-polarised) on 16 vCPUs, summing to 41 s.", "The learned potential PET-OMat, finite-difference Hessian to precondition DFT's relaxation, 2 runs (2 atoms): 13 to 14 s each on 4 vCPUs (AMD EPYC).", "VASP, optB86b-vdW relaxation, 2 runs (2 atoms): 32 s (9×9×9 k-mesh, 2 steps) and 72 s (12×12×12 k-mesh, 3 steps) on 16 vCPUs.", "VASP, optB86b-vdW single point with band energies (2 atoms, 9×9×9 k-mesh, bands at 72 k-points): 21 s on 16 vCPUs (AMD EPYC).", "Together these used 46 vCPU-minutes."]}}